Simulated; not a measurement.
{"formula": "MgGaVO4", "space_group": "Imma", "property": "surface energy and band edges", "of": {"face": "(1 0 1)", "terminations": ["Mg, with Ga at 0.63 Å beneath it as cut", "Ga, with 4 O at 0.62 Å beneath it as cut"]}, "method": {"name": "r²SCAN+U (U = 1 eV on V) on a slab", "program": "dft"}, "notes": ["The cut breaks 10.0 Mg–O (2.05 to 2.06 Å) and 6.7 Ga–O (1.88 Å) bonds per nm², for the two new faces together.", "The slab's two sides differ, so its energy and stress are their means, and any pair of numbers is in the order of the terminations.", "With a U, the d or f electrons at a face may have several states, and no other was sought.", "The slab is bare and stoichiometric. A learned potential (PET-OMat) chose its cut.", "The remaining notes are on the crystal's structure and ground state.", "In our tests on oxides, the gap in r²SCAN with a U missed measured ones by 0.5 eV on average, and was about as often too wide as too narrow.", "r²SCAN+U can choose the wrong magnetic order, or give one to a crystal that really has none."], "caution": "Some of these results are doubtful; see the notes after them.", "values": {"mean_surface_energy_J_per_m2": null, "ionisation_energy_eV": null, "electron_affinity_eV": null}, "structure": {"cell": {"a": 5.899, "b": 5.883, "c": 8.304}, "sites": [["Mg", "4c", 0.25, 0.25, 0.25], ["Ga", "4e", 0, 0.25, 0.6313], ["V", "4a", 0, 0, 0], ["O", "8h", 0, 0.0076, 0.238], ["O", "8i", 0.2418, 0.25, 0.0015]], "relaxed_in": "r²SCAN+U (U = 1 eV on V)", "starting_structure": "a calculated one from the Alexandria database", "slab": {"atoms": 84, "thickness_A": 28.9, "surface_cell": {"a": 5.88, "b": 5.88, "gamma": 120.0}}}, "ground_state": {"method": "r²SCAN+U", "program": "dft", "energy_above_hull_meV_per_atom": 0, "magnetic_order": "antiferromagnetic"}, "notes_on_the_results": {"notes": ["Those differ slightly, which adds to the error of any difference between the runs, and can by itself fail a check.", "As cut, the slab has an electric field inside, from a polar cut or from charge that passes between its sides, and it wasn't relaxed. Another termination of this face needn't have one. Such a field tilts a slab's levels, and makes its energy depend on its thickness. So its figures are unreliable, and none is given as a value."], "on_the_method": {"known_error": "None applies, since it gives no value."}}, "run_times": {"this_property": ["The learned potential PET-OMat, first guess at the structure, which DFT may not use (28 atoms): 12 s on 4 vCPUs (AMD EPYC).", "The learned potential PET-OMat, screening and relaxations of candidate slabs, 4 runs: from 69 s (at most 96 atoms, 1 face) to 4.8 min (at most 200 atoms, 5 faces) on 16 vCPUs (Intel Xeon), summing to 12 min.", "r²SCAN+U single point, 2 runs (140 atoms, spin-polarised, cell with vacuum): 30 min (8 k-points) and 2.0 h (50 k-points) on 32 vCPUs.", "r²SCAN+U single point (84 atoms, 16 k-points, spin-polarised, cell with vacuum): 22 min on 16 vCPUs (Intel Xeon).", "r²SCAN+U single point, 26 runs (spin-polarised): from 7 s (28 atoms, 48 k-points) to 63 min (84 atoms, 100 k-points, cell with vacuum) on 16 vCPUs, summing to 3.3 h.", "r²SCAN+U single point, 2 runs (140 atoms, 50 k-points, spin-polarised, cell with vacuum): 27 to 45 min each on 32 vCPUs.", "r²SCAN+U relaxation in a fixed cell, 13 runs (spin-polarised): from 68 s (28 atoms, 48 k-points, 5 steps) to 23 min (140 atoms, 8 k-points, cell with vacuum, 9 steps) on 16 vCPUs, summing to 1.8 h.", "r²SCAN+U single point with band energies, 4 runs (spin-polarised, cell with vacuum): from 13 min (84 atoms, 25 k-points, bands at 38 k-points) to 26 min (140 atoms, 15 k-points, bands at 22 k-points) on 16 vCPUs (Intel Xeon), summing to 73 min.", "r²SCAN+U single point with band energies (28 atoms, 24 k-points, bands at 1 k-point, spin-polarised): 33 s on 4 vCPUs (Intel Xeon).", "HSE06 single point with band energies (28 atoms, 24 k-points, bands at 2 k-points, spin-polarised): 43 s on 16 vCPUs (AMD EPYC).", "HSE06 single point, 3 runs (84 atoms, 6 k-points, spin-polarised, cell with vacuum): 2.2 to 3.0 h each on 32 vCPUs (Intel Xeon), summing to 7.9 h.", "HSE06 single point (56 atoms, 9 k-points, spin-polarised, cell with vacuum): 40 min on 16 vCPUs (AMD EPYC).", "Together these used 492 vCPU-hours.", "These runs were for 6 cuts of its faces together."]}}